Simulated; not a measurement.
{"formula": "Cu12As4S13", "space_group": "I-43m", "property": "pair of antisites", "of": {"defect": "As and Cu on each other's sites", "ends_as": "another defect, in which an exchanged atom lies far from the site that it was given", "charge": 0}, "method": {"name": "r²SCAN supercell, relaxed in a fixed cell", "program": "dft", "known_error": "It wasn't checked against measurement; in our tests larger cells changed it by up to 0.52 eV, and may change it by more where the two atoms aren't neighbours or leave their sites."}, "notes": ["Two nearby atoms of unlike elements, from among As and Cu, were exchanged in a ferromagnetic supercell of 58 atoms that repeats every 10.1 Å, and all atoms were relaxed in the fixed cell.", "An element's sites are numbered in the order in which the structure lists them."], "caution": "The crystal's structure or ground state is in some doubt; see the notes after the results.", "values": {"energy_to_exchange_two_nearby_atoms_eV": 1.07}, "structure": {"cell": {"a": 10.147}, "sites": [["Cu", "12d", 0.25, 0.5, 0], ["Cu", "12e", 0.2218, 0, 0], ["As", "8c", 0.2366, 0.2366, 0.2366], ["S", "2a", 0, 0, 0], ["S", "24g", 0.1199, 0.1199, 0.6399]], "relaxed_in": "r²SCAN", "starting_structure": "a calculated one from the Materials Project"}, "ground_state": {"method": "r²SCAN", "program": "dft", "energy_above_hull_meV_per_atom": 15, "magnetic_order": "ferromagnetic", "kind_of_order_is_decided_in_this_method": false}, "notes_on_the_results": {"notes": ["The cheapest pair is As–Cu2 (3.80 Å), whose exchange takes 1.07 eV.", "The exchanged Cu ends 1.1 Å from the site that it was given, so the energy is that of what the swap turns into, and not of a plain pair of antisites. The distances that shorten by 0.4 Å or more, to under 3.6 Å, are 2 Cu–Cu from 3.18 to 2.72 Å, 2 Cu–Cu from 3.80 to 2.68 Å, 1 As–Cu from 3.40 to 2.58 Å and 1 As–Cu from 3.80 to 3.09 Å. In all, 2 Cu and 1 S move by 0.6 to 1.1 Å.", "The swap is set against the supercell relaxed without it, which lies 0.04 eV under the undistorted crystal. A learned potential (PET-OMat) finds the crystal itself ready to distort, as DFT does, so DFT started from the undistorted crystal. Other minima weren't looked for, and one may be lower. Also relaxed: As–Cu2 (3.40 Å), 0.38 eV higher; As–Cu1 (3.60 Å), 0.89 eV higher. That comparison is only on the relaxation's coarser k-points.", "The remaining notes are on the crystal's structure and ground state.", "The magnetic order is undecided, since the lowest states are too close to rank with confidence. DFT often gives a metal weak moments that the real one lacks, so this one's may not be real.", "The ground state's Fermi level lies about 0.3 eV below a gap of about 1.3 eV, with 2 holes between them for every 29 atoms."]}, "run_times": {"this_property": ["The learned potential PET-OMat, relaxations of a supercell with an antisite pair (58 atoms, 3 defect positions): 61 s on 16 vCPUs (AMD EPYC).", "r²SCAN relaxation in a fixed cell, 8 runs (58 atoms, 3×3×3 k-mesh, spin-polarised): from 3.5 min (9 steps) to 13 min (17 steps) on 16 vCPUs (AMD EPYC), summing to 60 min.", "r²SCAN single point, 16 runs: from 52 s (29 atoms, 256 k-points, spin-polarised) to 3.2 min (58 atoms, 3×3×3 k-mesh, spin-polarised) on 16 vCPUs, summing to 37 min.", "r²SCAN single point, 2 runs (29 atoms, 54 k-points, spin-polarised): 55 to 62 s each on 4 vCPUs (AMD EPYC).", "Together these used 26 vCPU-hours.", "Its runs, timed or not, include those on the perfect crystal."]}}